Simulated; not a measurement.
{"title": "First ligand exchange, on amorphous SiO₂ with 4.1 OH per nm²: Si(OMe)₄ binds at O–H and loses OMe as MeOH", "sort": "first ligand exchange", "process": "Steps of this sort occur in a precursor's half-cycle of atomic layer deposition. These molecules and this surface are one of many combinations that were calculated for comparison, and need not be a working process.", "equation": "O–H* + Si(OMe)₄ → O–Si(OMe)₃* + MeOH", "notation": "A star marks what is bound to the surface. OMe is methoxo.", "surface": "amorphous SiO₂ with 4.1 OH per nm²", "molecules": ["Si(OMe)₄, tetramethoxysilane", "MeOH, methanol"], "series": [{"series": "on several surfaces: Si(OMe)₄ binds at X–H and loses OMe as MeOH", "what_changes": "the surface", "here": "amorphous SiO₂ with 4.1 OH per nm²"}, {"series": "on amorphous SiO₂ with 4.1 OH per nm²: SiL₄ binds at O–H and loses L as HL", "what_changes": "the ligand L", "here": "OMe"}, {"series": "on amorphous SiO₂ with 4.1 OH per nm²: a precursor of Si binds at O–H and loses OMe as MeOH", "what_changes": "the rest of the precursor", "here": "Si(OMe)₄"}, {"series": "on amorphous SiO₂ with 4.1 OH per nm²: Si(OMe)₄ loses one OMe after another, the first as it arrives from the gas", "what_changes": "the number of ligands already lost", "here": 0}], "method": {"slab": "The slab was cut from a glass that the learned potential PET-MAD-S 1.6 quenched from the melt, and that r²SCAN+rVV10 relaxed to zero stress. Its lower part is held, and the cut bonds there are capped with H or OH. That potential chose which silanols to condense, and annealed the top, and r²SCAN+rVV10 then chose among several forms. This is one patch of 1.5 nm² of one glass, whose sites differ from each other and from other patches'. It has strained small rings, and hollows about 5 Å deep. For this record DFT relaxed all but the 34 held atoms of the slab's 101 (Si₂₉H₁₂O₆₀), in a periodic cell of 12.05 by 12.04 Å at 91° (1.45 nm²) that is 27.5 Å high.", "dft": "Plane-wave PAW DFT in our DFT code, with a cutoff of 540 eV (around which the plane waves fade out), the Γ point alone, Gaussian smearing of 0.01 eV and a dipole correction. Each gas is one molecule in a box, at the same cutoff. Structures were converged on r²SCAN+rVV10's own forces, to 0.03 eV/Å unless a doubt says otherwise, by our optimiser, in which a learned potential only chooses the next point. Each energy is then a single point with a search for lower electronic states, magnetic ones included. The values in HSE06-D3(BJ), rev-vdW-DF2, RPBE and ωB97M-V are such single points on r²SCAN+rVV10's structures, and not those methods' own minima or saddles. RPBE has no dispersion term, so can put a state that dispersion binds, as it does a large adsorbed molecule, far too high.", "search": "Paths were searched with the potential PET-MAD (PET-MAD-S 1.6, learned from r²SCAN without spin), with D3(BJ) added. From 14 choices of reacting atoms it relaxed 224 poses with the bonds half made, tried to climb from 32 of them to saddles, and drove the bonds from 20 other starts, and found 52 paths, repeats included. The choices were of these sorts: at an OH bonded to one Si, with that group's own hydrogen; at an OH bonded to one Si, whose proton is passed on by an OH bonded to one Si. A second learned potential made 192 further searches for saddles and relaxed 200 poses of the adsorbed gas. 10 of the lowest paths were then tried in DFT. The record gives one that runs downhill from the gas if there is one, and otherwise the lowest, preferring those without side reactions. Each saddle has a negative curvature in DFT, and was followed down on both sides. A lower path, or another reaction altogether, may exist. Any barrier between the gas and the path's start wasn't searched for in DFT.", "clusters": "A value “on a cluster” is the slab's in ωB97M-V, plus the named method's less ωB97M-V's on C4H20O6Si3, which is cut from each structure around the reacting atoms, with H on its 6 cut bonds. A gas is its own cluster. Those runs are our DFT code's, all-electron and scalar-relativistic, with the functionals in x2c-TZVPPall with added diffuse functions, and with no counterpoise correction. CCSD(T) is on restricted Hartree–Fock orbitals, with a frozen core and frozen natural orbitals, in x2c-TZVPPall, and MP2 adds the step to x2c-QZVPPall with diffuse functions, without extrapolating. Whatever the cluster leaves out, such as most of a molecule's binding by dispersion, stays the hybrid's. As a test of the cut, the change from r²SCAN+rVV10 to ωB97M-V in the barrier differs by 0.00 eV between cluster and slab, or 0% of that value.", "zero_point_terms": "They are harmonic, from the vibrations of 15 atoms at and around the reacting bonds, with all the others held. Each is for r²SCAN+rVV10's own states, and needn't suit a method whose value is between others. None is given for a value whose free molecule isn't wholly among those atoms.", "warnings": "The optimiser's points go through the program's interface for dynamics, which can warn of a trajectory's energy whenever the search jumps to an unrelated structure. A real change of electronic state at a given structure shows against its single point, and is then listed as a doubt."}, "known_errors": ["This sort of step missed our check against measurements. Against 4 measured apparent activation energies, of silanes with silica's OH and of water with Al–CH₃, with zero-point terms added, r²SCAN+rVV10 was off by 0.27 eV on average (31% of their mean size), and too low in 2. On the same structures the error was 0.26 eV (30%) in HSE06-D3(BJ), 0.28 eV (33%) in rev-vdW-DF2, 0.48 eV (56%) in RPBE. Of 5 differences over 0.3 eV between those cases, r²SCAN+rVV10 had the right sign in 3, and was off by 0.45 eV (55%) on average. One reference was measured in supercritical CO₂, and one is our slope through two measured rates. No barrier of a metal precursor, or on a nitride, was checked. As a rough test of energies, one molecule's ligand exchanges in r²SCAN+rVV10 released this share of a whole cycle's measured heat, which includes the film's condensation: 72% for Al₂O₃.", "In 97 random steps of this kind, searched with one potential, a second search with twice the tries found a path more than 0.1 eV lower, or one with no barrier, in 16, where barriers averaged 0.9 eV. Three slower ones hadn't ended, and neither search can find a mechanism that wasn't among its routes.", "On our structures, mostly of non-metals, VASP's single points repeated 133 of r²SCAN+rVV10's barriers to 0.008 eV on average (1% of their mean size), and 159 reaction energies to 0.012 eV (1%). A finer k-mesh moved such values by under 0.01 eV on average (under 1%), and by 0.17 eV at most.", "Energies are electronic ones, extrapolated to no smearing, with no zero-point, thermal or entropy terms and no spin–orbit coupling. They hold for this slab and coverage, and the slab's size wasn't varied for this case."], "doubts": ["Some of these results are doubtful; see the notes after them."], "reacting_bonds": {"site_and_mechanism": "at an OH bonded to one Si, whose proton is passed on by an OH bonded to one Si", "bonds_to_form": ["H97–O104", "Si102–O98", "H99–O96"], "bonds_to_break": ["O96–H97", "Si102–O104", "O98–H99"]}, "outcome": "One saddle was found on the path.", "values": [{"quantity": "barrier", "definition": "The energy of the saddle less that of the adsorbed complex. The path itself starts 0.48 eV above the latter, and no barrier between those two was calculated.", "eV": {"r²SCAN+rVV10": 1.25, "CCSD(T) on a cluster": 1.52, "HSE06-D3(BJ)": 1.49, "rev-vdW-DF2": 1.32, "RPBE": 1.46, "ωB97M-V": 1.48}, "agreement": "The slab's 4 methods with dispersion span 0.24 eV, or 19% of r²SCAN+rVV10's value.", "zero_point_term_to_add_eV": {"r²SCAN+rVV10": -0.16}}, {"quantity": "saddle's energy from the gas", "definition": "The energy of the saddle less that of the reactants apart. It's negative where the saddle lies below the gas's level.", "eV": {"r²SCAN+rVV10": -0.02, "CCSD(T) on a cluster": 0.24, "HSE06-D3(BJ)": 0.12, "rev-vdW-DF2": 0.09, "RPBE": 1.33, "ωB97M-V": 0.19}, "agreement": "The slab's 4 methods with dispersion lie on both sides of zero, and span 0.21 eV."}, {"quantity": "reverse barrier", "definition": "The energy of the saddle less that of the path's end.", "eV": {"r²SCAN+rVV10": 0.88, "CCSD(T) on a cluster": 1.14, "HSE06-D3(BJ)": 1.0, "rev-vdW-DF2": 0.83, "RPBE": 1.2, "ωB97M-V": 1.1}, "agreement": "The slab's 4 methods with dispersion span 0.27 eV, or 31% of r²SCAN+rVV10's value.", "zero_point_term_to_add_eV": {"r²SCAN+rVV10": -0.13}}, {"quantity": "adsorption energy", "definition": "The energy of the adsorbed complex less that of the reactants apart. It's negative where the gas binds, before it reacts. Only places near the reacting sites were searched.", "eV": {"r²SCAN+rVV10": -1.27, "CCSD(T) on a cluster": -1.29, "HSE06-D3(BJ)": -1.37, "rev-vdW-DF2": -1.22, "RPBE": -0.13, "ωB97M-V": -1.28}, "agreement": "The slab's 4 methods with dispersion agree on the sign, and span 0.15 eV, or 12% of r²SCAN+rVV10's value. RPBE, without dispersion, has the same sign as r²SCAN+rVV10."}, {"quantity": "reaction energy", "definition": "The energy of the products apart less that of the reactants apart. It's negative where the step releases energy. The surface after was relaxed from this path's end, and may not be in its lowest form.", "eV": {"r²SCAN+rVV10": -0.54, "CCSD(T) on a cluster": -0.56, "HSE06-D3(BJ)": -0.56, "rev-vdW-DF2": -0.43, "RPBE": 0.05, "ωB97M-V": -0.56}, "agreement": "The slab's 4 methods with dispersion agree on the sign, and span 0.13 eV, or 24% of r²SCAN+rVV10's value. RPBE, without dispersion, has the opposite sign to r²SCAN+rVV10."}, {"quantity": "reaction energy to the lowest product found", "definition": "The same equation's energy, to the lowest product of a separate search over sites and conformers, which a learned potential proposed and DFT relaxed. No path to that product was calculated. This case's series take this value. Its route or site, before it relaxed: at an OH bonded to one Si, with that group's own hydrogen. In it O92 is bonded to Si71 and Si102; Si102 is bonded to O104, O114, O92 and O119.", "eV": {"r²SCAN+rVV10": -0.91, "HSE06-D3(BJ)": -1.02, "rev-vdW-DF2": -0.85, "RPBE": -0.18, "ωB97M-V": -0.94}, "agreement": "The slab's 4 methods with dispersion agree on the sign, and span 0.17 eV, or 19% of r²SCAN+rVV10's value. RPBE, without dispersion, has the same sign as r²SCAN+rVV10."}, {"quantity": "reaction energy before anything leaves", "definition": "The energy of the path's end less that of the reactants apart.", "eV": {"r²SCAN+rVV10": -0.9, "CCSD(T) on a cluster": -0.91, "HSE06-D3(BJ)": -0.88, "rev-vdW-DF2": -0.74, "RPBE": 0.13, "ωB97M-V": -0.91}, "agreement": "The slab's 4 methods with dispersion agree on the sign, and span 0.17 eV, or 19% of r²SCAN+rVV10's value. RPBE, without dispersion, has the opposite sign to r²SCAN+rVV10."}, {"quantity": "desorption energy of what leaves", "definition": "The energy of the products apart less that of the path's end. It includes the surface's relaxation afterwards, and no barrier to it was searched for.", "eV": {"r²SCAN+rVV10": 0.37, "CCSD(T) on a cluster": 0.34, "HSE06-D3(BJ)": 0.31, "rev-vdW-DF2": 0.3, "RPBE": -0.08, "ωB97M-V": 0.35}, "agreement": "The slab's 4 methods with dispersion agree on the sign, and span 0.07 eV, or 19% of r²SCAN+rVV10's value. RPBE, without dispersion, has the opposite sign to r²SCAN+rVV10.", "zero_point_term_to_add_eV": {"r²SCAN+rVV10": -0.04}}], "rate_constants": {"about": "log₁₀ of rates in s⁻¹ over one saddle at one site, by harmonic transition-state theory. Each takes its method's energies, and r²SCAN+rVV10's quantum vibrations of the atoms that the zero-point terms cover, with those under 50 cm⁻¹ raised to that. The spread is that of the methods with dispersion. It isn't the whole error, since tunnelling, other paths, anharmonic motion and the other atoms' entropy are left out. None is given where a barrier is too low for the theory, or from a molecule that the method binds by under 3kT. They haven't been checked against measurements, and aren't rates of growth or etching.", "tables": [{"of": "From the adsorbed complex over the saddle. The molecule can desorb instead, so this doesn't rank gases by how readily they react.", "rates": [{"celsius": 100, "log10_per_second": {"r²SCAN+rVV10": -2.4, "CCSD(T) on a cluster": -6.1, "HSE06-D3(BJ)": -5.6, "rev-vdW-DF2": -3.3, "RPBE": -5.3, "ωB97M-V": -5.4}, "spread_in_decades": 3.7}, {"celsius": 200, "log10_per_second": {"r²SCAN+rVV10": 0.7, "CCSD(T) on a cluster": -2.2, "HSE06-D3(BJ)": -1.8, "rev-vdW-DF2": 0.0, "RPBE": -1.6, "ωB97M-V": -1.7}, "spread_in_decades": 2.9}, {"celsius": 300, "log10_per_second": {"r²SCAN+rVV10": 2.7, "CCSD(T) on a cluster": 0.3, "HSE06-D3(BJ)": 0.6, "rev-vdW-DF2": 2.1, "RPBE": null, "ωB97M-V": 0.7}, "spread_in_decades": 2.4}, {"celsius": 400, "log10_per_second": {"r²SCAN+rVV10": 4.1, "CCSD(T) on a cluster": 2.1, "HSE06-D3(BJ)": 2.3, "rev-vdW-DF2": 3.6, "RPBE": null, "ωB97M-V": 2.4}, "spread_in_decades": 2.0}]}, {"of": "Backwards from the path's end over the saddle. The molecule can desorb instead, so this doesn't rank gases by how readily they react.", "rates": [{"celsius": 100, "log10_per_second": {"r²SCAN+rVV10": 1.0, "CCSD(T) on a cluster": -2.5, "HSE06-D3(BJ)": -0.6, "rev-vdW-DF2": 1.7, "RPBE": null, "ωB97M-V": -2.0}, "spread_in_decades": 4.2}, {"celsius": 200, "log10_per_second": {"r²SCAN+rVV10": 3.0, "CCSD(T) on a cluster": 0.3, "HSE06-D3(BJ)": 1.8, "rev-vdW-DF2": 3.6, "RPBE": null, "ωB97M-V": 0.7}, "spread_in_decades": 3.3}, {"celsius": 300, "log10_per_second": {"r²SCAN+rVV10": 4.3, "CCSD(T) on a cluster": 2.0, "HSE06-D3(BJ)": 3.3, "rev-vdW-DF2": 4.8, "RPBE": null, "ωB97M-V": 2.4}, "spread_in_decades": 2.8}, {"celsius": 400, "log10_per_second": {"r²SCAN+rVV10": 5.2, "CCSD(T) on a cluster": 3.3, "HSE06-D3(BJ)": 4.4, "rev-vdW-DF2": 5.6, "RPBE": null, "ωB97M-V": 3.6}, "spread_in_decades": 2.3}]}]}, "states": {"about": "All of these are r²SCAN+rVV10's, unless a key names another method. An atom's number is its place in the cell, and a bonded neighbour is any atom within about 1.3 times the sum of the covalent radii, which at a saddle can be a mere contact. Energies count from the surface before the step, with any arriving gas far away. An imaginary wavenumber is from DFT's curvature along a direction that the optimiser's model gave, so its size is a lower limit. Stiff vibrations are the harmonic ones above 1300 cm⁻¹, of the atoms around the reacting bonds alone. A slab's gap and edges are those of the whole thin slab at its k-points, surface states and underside included, so they aren't the material's own. Where a molecule has no bound empty level, its LUMO is a state of its box. The dipole is the whole cell's, and is positive where its positive end is on top.", "in_order": [{"state": "the surface before the step", "is": "a minimum", "lengths_Å": {"H99–O96": 1.69, "O96–H97": 0.97, "O98–H99": 0.98}, "stiff_vibrations_per_cm": [3475, 3637], "bonded_neighbours_Å": {"O96": "H97 0.97, Si72 1.63", "H97": "O96 0.97", "O98": "H99 0.98, Si74 1.59", "H99": "O98 0.98"}, "bader_charges_e": {"O96": -1.46, "H97": 0.64, "O98": -1.49, "H99": 0.66}, "gap_eV": {"r²SCAN+rVV10": 6.22, "HSE06-D3(BJ)": 7.34}, "band_edges_from_the_vacuum_eV": {"r²SCAN+rVV10": {"highest_filled": -8.15, "lowest_empty": -1.93}, "HSE06-D3(BJ)": {"highest_filled": -9.09, "lowest_empty": -1.75}}, "dipole_e_Å": -0.49}, {"state": "the arriving gas", "is": "a molecule of SiC₄H₁₂O₄", "lengths_Å": {"Si102–O104": 1.62}, "stiff_vibrations_per_cm": [1481, 1498, 1502, 3008, 3071, 3103], "bonded_neighbours_Å": {"Si102": "O114 1.62, O109 1.62, O119 1.62, O104 1.62", "O104": "C103 1.42, Si102 1.62"}, "bader_charges_e": {"Si102": 3.32, "O104": -1.42}, "homo_lumo_gap_eV": {"r²SCAN+rVV10": 6.76, "HSE06-D3(BJ)": 7.33}}, {"state": "the adsorbed complex", "is": "a minimum off the path, the lowest that was found with the gas whole, which may lie at another site", "energy_eV": -1.27, "lengths_Å": {"Si102–O104": 1.64, "O104–H101": 1.65, "O109–H93": 1.75}, "stiff_vibrations_per_cm": [1483, 1498, 1505, 3026, 3101, 3125, 3379, 3505], "bonded_neighbours_Å": {"H93": "O92 0.98", "H101": "O100 0.99", "Si102": "O119 1.61, O114 1.61, O109 1.64, O104 1.64", "O104": "C103 1.44, Si102 1.64", "O109": "C108 1.44, Si102 1.64"}, "bader_charges_e": {"H93": 0.65, "H101": 0.67, "Si102": 3.32, "O104": -1.4, "O109": -1.42, "sum over the atoms from the gas": 0.07}, "gap_eV": {"r²SCAN+rVV10": 5.68, "HSE06-D3(BJ)": 6.78}, "dipole_e_Å": -0.15}, {"state": "the path's start", "is": "a minimum", "energy_eV": -0.79, "lengths_Å": {"H97–O104": 1.75, "Si102–O98": 3.86, "H99–O96": 1.66, "O96–H97": 0.98, "Si102–O104": 1.63, "O98–H99": 0.98}}, {"state": "the saddle", "is": "a saddle", "energy_eV": -0.02, "lengths_Å": {"H97–O104": 1.22, "Si102–O98": 1.88, "H99–O96": 1.16, "O96–H97": 1.19, "Si102–O104": 1.78, "O98–H99": 1.22}, "angles_deg": {"O96–H97–O104": 159, "Si102–O104–H97": 111, "O104–Si102–O98": 83, "H99–O98–Si102": 111, "H97–O96–H99": 86, "O98–H99–O96": 155}, "imaginary_wavenumber_per_cm": 906, "bonded_neighbours_Å": {"O96": "H99 1.16, H97 1.19, Si72 1.62", "H97": "O96 1.19, O104 1.22", "O98": "H99 1.22, Si74 1.62, Si102 1.88", "H99": "O96 1.16, O98 1.22", "Si102": "O109 1.65, O114 1.67, O119 1.68, O104 1.78, O98 1.88", "O104": "H97 1.22, C103 1.44, Si102 1.78"}, "bader_charges_e": {"O96": -1.49, "H97": 0.65, "O98": -1.58, "H99": 0.66, "Si102": 3.32, "O104": -1.34}, "gap_eV": {"r²SCAN+rVV10": 5.51, "HSE06-D3(BJ)": 6.57}, "dipole_e_Å": 0.16}, {"state": "the path's end", "is": "a minimum", "energy_eV": -0.9, "lengths_Å": {"H97–O104": 0.97, "Si102–O98": 1.63, "H99–O96": 0.97, "O96–H97": 2.14, "Si102–O104": 3.94, "O98–H99": 1.86}, "bonded_neighbours_Å": {"O96": "H99 0.97, Si72 1.62", "H97": "O104 0.97", "O98": "Si74 1.61, Si102 1.63", "H99": "O96 0.97", "Si102": "O114 1.61, O109 1.61, O98 1.63, O119 1.65", "O104": "H97 0.97, C103 1.42"}, "bader_charges_e": {"O96": -1.48, "H97": 0.59, "O98": -1.67, "H99": 0.64, "Si102": 3.33, "O104": -1.15}, "gap_eV": {"r²SCAN+rVV10": 4.82, "HSE06-D3(BJ)": 5.96}, "dipole_e_Å": -0.08}, {"state": "the surface after the step", "is": "a minimum", "lengths_Å": {"Si102–O98": 1.64, "H99–O96": 0.96, "O98–H99": 1.84}, "stiff_vibrations_per_cm": [3721], "bonded_neighbours_Å": {"O96": "H99 0.96, Si72 1.61", "O98": "Si74 1.62, Si102 1.64", "H99": "O96 0.96", "Si102": "O114 1.61, O109 1.61, O119 1.64, O98 1.64"}, "bader_charges_e": {"O96": -1.48, "O98": -1.67, "H99": 0.64, "Si102": 3.33}, "gap_eV": {"r²SCAN+rVV10": 5.88, "HSE06-D3(BJ)": 6.97}, "band_edges_from_the_vacuum_eV": {"r²SCAN+rVV10": {"highest_filled": -7.34, "lowest_empty": -1.46}, "HSE06-D3(BJ)": {"highest_filled": -8.22, "lowest_empty": -1.25}}, "dipole_e_Å": -0.14}, {"state": "the leaving gas", "is": "a molecule of CH₄O", "lengths_Å": {"H97–O104": 0.96}, "stiff_vibrations_per_cm": [1376, 1475, 1495, 1508, 2989, 3037, 3113, 3832], "bonded_neighbours_Å": {"H97": "O104 0.96", "O104": "H97 0.96, C103 1.42"}, "bader_charges_e": {"H97": 0.56, "O104": -1.11}, "homo_lumo_gap_eV": {"r²SCAN+rVV10": 6.43, "HSE06-D3(BJ)": 7.07}}]}, "structures": {"about": "Positions in Å of the reacting groups and the atoms that hold them, with the vacuum along +z. The slab is periodic in its plane, so two bonded atoms may be printed a cell apart. The minima and saddles are r²SCAN+rVV10's.", "the path's start": "Si72 8.27 6.46 14.73; Si74 7.37 1.84 14.86; O96 8.39 5.06 15.55; H97 8.86 5.04 16.41; O98 7.28 2.77 16.15; H99 7.52 3.70 15.95; Si102 10.28 3.30 18.52; C103 8.02 4.69 18.74; O104 9.25 4.46 18.01; H105 7.57 5.59 18.34; H106 7.35 3.84 18.59; H107 8.23 4.82 19.80; C108 9.92 0.69 19.15; O109 9.41 1.99 18.87; H110 9.09 -0.01 19.06; H111 10.70 0.40 18.44; H112 10.32 0.65 20.17; C113 11.80 5.02 19.91; O114 11.11 3.77 19.82; H115 11.50 5.52 20.83; H116 11.57 5.67 19.06; H117 12.88 4.84 19.93; C118 12.74 3.08 17.37; O119 11.30 3.01 17.26; H120 13.06 4.11 17.23; H121 13.07 2.71 18.34; H122 13.16 2.46 16.59", "the saddle": "Si72 8.20 6.54 14.74; Si74 7.49 1.81 14.80; O96 8.12 5.21 15.67; H97 7.89 5.01 16.82; O98 7.84 2.92 15.92; H99 7.97 4.07 15.54; Si102 8.39 2.75 17.71; C103 6.35 4.54 18.31; O104 7.70 4.38 17.84; H105 6.17 5.60 18.48; H106 5.65 4.15 17.57; H107 6.24 3.99 19.25; C108 7.73 0.18 18.46; O109 7.79 1.23 17.51; H110 7.28 -0.68 17.96; H111 8.73 -0.09 18.81; H112 7.12 0.46 19.32; C113 8.81 3.56 20.36; O114 8.53 2.60 19.37; H115 8.04 3.52 21.13; H116 8.84 4.58 19.96; H117 9.77 3.35 20.83; C118 11.05 3.20 18.15; O119 9.97 3.04 17.21; H120 10.96 4.16 18.67; H121 11.05 2.39 18.88; H122 11.97 3.20 17.58", "the path's end": "Si72 8.24 6.48 14.71; Si74 7.42 1.78 14.82; O96 8.37 5.15 15.62; H97 8.64 5.94 17.59; O98 7.47 2.69 16.16; H99 7.70 4.44 15.59; Si102 8.22 2.68 17.61; C103 8.56 7.63 18.55; O104 9.24 6.45 18.15; H105 8.36 8.29 17.70; H106 7.61 7.41 19.05; H107 9.21 8.15 19.25; C108 8.44 0.03 18.15; O109 7.96 1.34 18.46; H110 7.84 -0.42 17.35; H111 9.49 0.05 17.84; H112 8.34 -0.58 19.05; C113 7.60 4.13 19.82; O114 7.60 3.93 18.41; H115 6.64 4.57 20.10; H116 8.40 4.82 20.08; H117 7.73 3.19 20.36; C118 10.71 3.32 18.31; O119 9.82 2.87 17.27; H120 10.47 4.35 18.58; H121 10.63 2.67 19.19; H122 11.72 3.28 17.92"}, "notes_on_the_results": {"doubts": ["The path's start lies 0.48 eV above the adsorbed complex. No path up to it was converged, so a higher saddle may lie there. Or a much easier way may start from that complex."]}, "run_times": ["search for the step's paths with the learned potential PET-MAD and D3(BJ) (122 atoms): 6,108 s on 16 vCPUs (AMD EPYC).", "first guesses at the step's saddles with the learned potential PET-MAD and D3(BJ) (122 atoms): 564 s on 16 vCPUs (AMD EPYC).", "searches for saddles and their ends with a learned potential, and not DFT, 3 runs (122 atoms): 47 to 323 s each on one shared H100.", "turning groups about their bonds, with no energies: 2 s on 4 vCPUs (AMD EPYC).", "relaxations with a learned potential, and not DFT, 2 runs (116 to 122 atoms): 65 to 71 s each on one shared H100.", "checks of the proposed structures with the learned potential PET-MAD and D3(BJ), 2 runs (122 atoms): 87 to 341 s each on 8 vCPUs (AMD EPYC, Intel Xeon).", "r²SCAN+rVV10 relaxation in our DFT code, with the learned potential PET-MAD choosing the steps, 10 runs (101 to 122 atoms): 30 to 131 s each on 16 vCPUs (AMD EPYC, Intel Xeon).", "r²SCAN+rVV10 single point in our DFT code, with a search for lower electronic states, 13 runs (101 to 122 atoms): 40 to 119 s each on 16 vCPUs (AMD EPYC, Intel Xeon, Intel Xeon 6975P-C).", "r²SCAN+rVV10 relaxation of a molecule in our DFT code, with the learned potential PET-MAD choosing the steps, 3 runs (6 to 21 atoms): 27 to 39 s each on 8 vCPUs (AMD EPYC, Intel Xeon).", "r²SCAN+rVV10 single point of a molecule in our DFT code, with a search for lower electronic states, 3 runs (6 to 21 atoms): 22 to 77 s each on 8 vCPUs (AMD EPYC, Intel Xeon).", "r²SCAN+rVV10 search for saddles and their ends in our DFT code, with the learned potential PET-MAD choosing the steps (122 atoms): 2,152 s on 16 vCPUs (Intel Xeon).", "search for the lowest product with the learned potential PET-MAD and D3(BJ) (122 atoms): 1,180 s on 16 vCPUs (AMD EPYC).", "rev-vdW-DF2 single point in our DFT code, with a search for lower electronic states, 2 runs (101 to 116 atoms): 30 to 48 s each on 16 vCPUs (AMD EPYC).", "RPBE single point in our DFT code, with a search for lower electronic states, 2 runs (101 to 116 atoms): 18 to 63 s each on 16 vCPUs (AMD EPYC, Intel Xeon).", "HSE06-D3(BJ) single point in our DFT code, with a search for lower electronic states (116 atoms): 13 s on one H100.", "ωB97M-V single point in our DFT code, with a search for lower electronic states (116 atoms): 26 s on one H100.", "rev-vdW-DF2 single point of a molecule in our DFT code, with a search for lower electronic states, 2 runs (6 to 21 atoms): 23 to 36 s each on 8 vCPUs (AMD EPYC, Intel Xeon).", "RPBE single point of a molecule in our DFT code, with a search for lower electronic states, 2 runs (6 to 21 atoms): 14 to 22 s each on 8 vCPUs (AMD EPYC, Intel Xeon).", "HSE06-D3(BJ) single point of a molecule in our DFT code, with a search for lower electronic states (21 atoms): 24 s on one H100.", "ωB97M-V single point of a molecule in our DFT code, with a search for lower electronic states (21 atoms): 33 s on one H100.", "HSE06-D3(BJ) single point of a molecule in our DFT code, with a search for lower electronic states (6 atoms): 24 s on 8 vCPUs (Intel Xeon).", "ωB97M-V single point of a molecule in our DFT code, with a search for lower electronic states (6 atoms): 50 s on 8 vCPUs (AMD EPYC).", "HSE06-D3(BJ) single point in our DFT code, with a search for lower electronic states (101 atoms): 15 s on one H200.", "ωB97M-V single point in our DFT code, with a search for lower electronic states (101 atoms): 30 s on one H200.", "rev-vdW-DF2 single points on 4 structures in our DFT code, with a search for lower electronic states (122 atoms): 161 s on 16 vCPUs (AMD EPYC).", "RPBE single points on 4 structures in our DFT code, with a search for lower electronic states (122 atoms): 283 s on 16 vCPUs (Intel Xeon).", "HSE06-D3(BJ) single points on 4 structures in our DFT code, with a search for lower electronic states (122 atoms): 51 s on one H100.", "ωB97M-V single points on 4 structures in our DFT code, with a search for lower electronic states (122 atoms): 129 s on one H100.", "r²SCAN+rVV10 force constants by finite differences in our DFT code, 5 runs (101 to 122 atoms): 220 to 1,858 s each on 16 vCPUs (AMD EPYC, Intel Xeon).", "r²SCAN+rVV10 force constants by finite differences in our DFT code, 2 runs (6 to 21 atoms): 142 to 1,032 s each on 8 vCPUs (Intel Xeon).", "single points of a molecule or a capped cluster in HSE06-D3(BJ), ωB97M-V, r²SCAN+rVV10, in a triple-zeta basis, in our DFT code, 7 runs (6 to 33 atoms): 5 to 102 s each on 8 vCPUs (AMD EPYC, Intel Xeon).", "CCSD(T) of a molecule or a capped cluster in a triple-zeta basis, with MP2 in a quadruple-zeta one, in our DFT code, 2 runs (6 to 12 atoms): 11 to 27 s each on 8 vCPUs (AMD EPYC).", "CCSD(T) of a molecule or a capped cluster in a triple-zeta basis, with MP2 in a quadruple-zeta one, in our DFT code (21 atoms): 156 s on 16 vCPUs (Intel Xeon).", "CCSD(T) of a molecule or a capped cluster in a triple-zeta basis, with MP2 in a quadruple-zeta one, in our DFT code, 4 runs (27 to 33 atoms): 170 to 2,279 s each on 32 vCPUs (AMD EPYC, AMD EPYC 9755, Intel Xeon)."]}